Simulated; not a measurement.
{"formula": "Y3PtAg2", "space_group": "P-3m1", "property": "relaxed structure and formation energy", "method": {"name": "r²SCAN", "program": "dft", "known_error": "On alloys and other crystals with few anions or none in our tests, it missed measured formation enthalpies by 0.05 eV per atom and volumes by 1.5% on average. Its competing phases and elements may have used one too. Put on one zero, their energies agreed within 0.13 meV per atom in nine of ten, but about one magnetic run in fifty ended in another state."}, "notes": ["A learned potential took the relaxation's first steps, and DFT finished it. No distortion of lower symmetry was looked for, except any that an order of spins or orbitals brings, so the crystal may be unstable against one.", "The values with spin–orbit coupling rest on a further run, with no atom moved. All the others leave it out.", "The hull is built from a list of measured and predicted phases of these elements, in the same method. Most of those were relaxed by a learned potential and then loosely by DFT, which in a few left the potential's cell as it was.", "In our tests the cohesive energies of 22 transition metals missed by 0.4 eV per atom on average, and a compound carries its elements' errors in proportion.", "The states at the Fermi level are averaged over about 0.1 eV.", "A label such as Y1 counts that element's sites, in the structure's order.", "The formation energy is relative to hcp Y (ferromagnetic in r²SCAN, unlike the real metal; the moments lower that metal by about 40 meV per Y atom), fcc Pt and fcc Ag.", "Our list of phases has no other structure of this formula, so none was compared."], "structure": {"cell": {"a": 5.036, "c": 6.212}, "sites": [["Y", "1a", 0, 0, 0], ["Y", "2d", "1/3", "2/3", 0.3506], ["Pt", "1b", 0, 0, 0.5], ["Ag", "2d", "1/3", "2/3", 0.8571]], "relaxed_in": "r²SCAN", "before_relaxation": {"source": "a calculated one from the Alexandria database", "space_group": "P-3m1", "cell": {"a": 5.065, "c": 6.234}, "sites": [["Y", "1a", 0, 0, 0], ["Y", "2d", "1/3", "2/3", 0.3508], ["Pt", "1b", 0, 0, 0.5], ["Ag", "2d", "1/3", "2/3", 0.8558]]}}, "values": {"formation_energy_eV_per_atom": -0.661, "energy_above_hull_meV_per_atom": 14, "cohesive_energy_eV_per_atom": 4.62, "band_gap_eV": 0.0, "states_at_fermi_level_per_eV_per_atom": 0.49, "unenhanced_sommerfeld_coefficient_mJ_per_K2_per_mol_of_atoms": 1.16, "density_g_per_cm3": 8.25, "volume_Å3_per_atom": 22.74, "magnetic_order": "none", "formation_energy_with_spin_orbit_eV_per_atom": -0.656, "band_gap_with_spin_orbit_eV": 0.0, "states_at_fermi_level_with_spin_orbit_per_eV_per_atom": 0.47, "dimensions_of_bonding": 3, "is_polar": false, "nearest_neighbours_Å": {"Y–Ag": 3.04, "Y–Pt": 3.05}, "neighbours": {"Y1": "6 Ag at 3.04 Å, 2 Pt at 3.11 Å and 6 Y at 3.63 Å", "Y2": "3 Pt at 3.05 Å, 5 Ag (1 at 3.07, 1 at 3.15 and 3 at 3.18 Å) and 6 Y (3 at 3.45 and 3 at 3.63 Å)", "Pt": "8 Y (6 at 3.05 and 2 at 3.11 Å) [cube]", "Ag": "8 Y at 3.04 to 3.18 Å and 3 Ag at 3.41 Å"}, "shortest_distances_of_other_pairs_Å": {"Pt–Ag": 3.66}, "lowest_mixture_of_other_formulas": [{"formula": "Y2PtAg", "space_group": "P2_1/m", "share_of_atoms": 0.667, "formation_energy_eV_per_atom": -0.851, "structure_is_by_analogy": true}, {"formula": "YAg", "space_group": "Pm-3m", "share_of_atoms": 0.333, "formation_energy_eV_per_atom": -0.323, "structure_is_from": "the Materials Project"}], "energy_above_that_mixture_meV_per_atom": 14}, "notes_on_the_results": {"notes": ["The relaxed crystal is itself among the listed phases, one from Alexandria.", "No lower state came from starting with parallel or opposed spins."]}, "run_times": {"relaxation_and_ground_state": ["The learned potential PET-MAD, first guess at the structure, which DFT may not use (6 atoms): 14 s on 4 vCPUs (Intel Xeon).", "r²SCAN single point, 10 runs: from 5 s (6 atoms, 288 k-points, spin-polarised, light settings) to 19 s (12 atoms, 144 k-points, spin-polarised, light settings) on 4 vCPUs, summing to 98 s.", "r²SCAN single point (12 atoms, 144 k-points, spin-polarised, light settings): 13 s on 16 vCPUs (AMD EPYC).", "r²SCAN relaxation (6 atoms, 288 k-points, 5 steps): 13 s on 4 vCPUs (Intel Xeon 6975P-C).", "r²SCAN single point with band energies (6 atoms, 448 k-points, bands at 195 k-points): 11 s on 4 vCPUs (Intel Xeon 6975P-C).", "r²SCAN single point with density of states (6 atoms, 144 k-points, 1,152-point k-mesh for the density of states): 10 s on 4 vCPUs (Intel Xeon 6975P-C).", "r²SCAN+SOC single point with density of states (6 atoms, 144 k-points, 1,152-point k-mesh for the density of states): 21 s on 4 vCPUs (Intel Xeon 6975P-C).", "Together these used 15 vCPU-minutes."]}}